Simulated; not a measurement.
{"formula": "C18H18Br2N2", "space_group": "P2_1/c", "property": "spin–orbit splittings at the band edges", "method": {"name": "r²SCAN with spin–orbit coupling", "program": "dft", "known_error": "In our tests on 11 semiconductors with no atom heavier than tellurium, r²SCAN's split-off energies were typically 5% under the measured ones (in Carrier and Wei, arXiv:cond-mat/0403409), while its gaps are usually too narrow, and its spin splittings have had only one test against measurement (Sakano et al., arXiv:1205.3005)."}, "notes": ["The bands, and so the gap, were made self-consistent with spin–orbit coupling, with no atom moved.", "The crystal has an inversion, which with time reversal keeps every level twofold, so no band's spins are split.", "Coordinates of k are in the reciprocal axes of the conventional cell.", "The remaining notes are on the crystal's structure and ground state.", "In a crystal of molecules, the gap in r²SCAN+rVV10 was typically 35 to 45% narrower than by G₀W₀ in our tests."], "structure": {"cell": {"a": 11.136, "b": 9.302, "c": 8.221, "beta": 98.41}, "sites": [["C", "4e", 0.0049, 0.1863, 0.4483], ["C", "4e", 0.0099, 0.0305, 0.2155], ["C", "4e", 0.0559, 0.6169, 0.1899], ["C", "4e", 0.1301, 0.1745, 0.4892], ["C", "4e", 0.1346, 0.0169, 0.2541], ["C", "4e", 0.1866, 0.638, 0.2363], ["C", "4e", 0.193, 0.0906, 0.3905], ["C", "4e", 0.3699, 0.6312, 0.4157], ["C", "4e", 0.433, 0.0105, 0.9675], ["H", "4e", 0.039, 0.0264, 0.8885], ["H", "4e", 0.0463, 0.7514, 0.9766], ["H", "4e", 0.1853, 0.5474, 0.6776], ["H", "4e", 0.1775, 0.2293, 0.596], ["H", "4e", 0.2353, 0.6827, 0.1406], ["H", "4e", 0.3879, 0.7073, 0.5184], ["H", "4e", 0.3868, 0.0607, 0.0617], ["H", "4e", 0.4076, 0.6782, 0.311], ["H", "4e", 0.4224, 0.0838, 0.862], ["N", "4e", 0.2401, 0.6097, 0.3803], ["Br", "4e", 0.3646, 0.0757, 0.4434]], "relaxed_in": "r²SCAN+rVV10", "starting_structure": "a measured one from the Crystallography Open Database"}, "values": {"r²SCAN_gap_without_the_coupling_eV": 3.39, "r²SCAN_gap_with_the_coupling_eV": 3.39, "valence_top_at": "near k = (0, 0.37, 0)", "conduction_bottom_at": "zone-boundary point k = (0.5, 0, 0)", "valence_spin_splitting_meV": 0, "valence_spin_splitting_coefficient_α_eV_Å": 0, "conduction_spin_splitting_meV": 0, "conduction_spin_splitting_coefficient_α_eV_Å": 0}, "ground_state": {"method": "r²SCAN+rVV10", "program": "dft", "energy_above_hull_meV_per_atom": 255, "magnetic_order": "none"}, "notes_on_the_results": {"notes": ["Without the coupling, neither edge is a threefold level that lies clear of the other bands, so no split-off energy is given."]}, "run_times": {"this_property": ["r²SCAN single point, 2 runs (80 atoms): 9 s (12 k-points) and 15 s (54 k-points) on 16 vCPUs.", "r²SCAN single point with band energies, 2 runs (80 atoms, 12 k-points): 21 s (bands at 20 k-points) and 30 s (bands at 51 k-points) on 16 vCPUs (Intel Xeon).", "r²SCAN+SOC single point with band energies (80 atoms, 12 k-points, with a search for the band edges over many further k-points): 53 s on 16 vCPUs (Intel Xeon).", "Together these used 34 vCPU-minutes."]}}